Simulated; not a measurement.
{"formula": "La7GeN5", "space_group": "Cmcm", "property": "electric field gradients and quadrupole couplings", "method": {"name": "r²SCAN", "program": "dft", "known_error": "In our tests on 74 crystals, none a known magnet or with a U, 83 quadrupole couplings lay typically 10% from the measured ones, but small ones can be far off, and in four salts with nearly degenerate d orbitals Fe's Mössbauer splittings were mostly 1.6 to 3 times too large."}, "notes": ["The gradients are for atoms at rest. Vzz is the tensor's principal value of largest size. A coupling is the size of eQVzz/h, for the isotope's tabulated quadrupole moment Q (Stone, IAEA, INDC(NDS)-0833, 2021). A site's number counts its element's sites in the structure's order.", "The gradients are those of the magnetic state, whose order, uneven filling of the orbitals or slight distortion can give a site a gradient or an asymmetry that the structure's symmetry forbids. Where it makes a site's atoms differ, the largest is given. An NQR line leaves out the hyperfine field of that order, which would split it."], "caution": "Some of these results are doubtful; see the notes after them.", "values": {"sites": {"La1": {"Vzz_1e21_V_per_m2": -22.5, "asymmetry": 0.74, "isotope": "139La", "quadrupole_coupling_size_MHz": 112, "highest_NQR_line_MHz": 22.6}, "La2": {"Vzz_1e21_V_per_m2": 9.05, "asymmetry": 0.17, "isotope": "139La", "quadrupole_coupling_size_MHz": 45.1, "highest_NQR_line_MHz": 9.63}, "La3": {"Vzz_1e21_V_per_m2": 11.3, "asymmetry": 0.07, "isotope": "139La", "quadrupole_coupling_size_MHz": 56.5, "highest_NQR_line_MHz": 12.1}, "La4": {"Vzz_1e21_V_per_m2": -2.82, "asymmetry": 0.02, "isotope": "139La", "quadrupole_coupling_size_MHz": 14.0, "highest_NQR_line_MHz": 3.01}, "Ge": {"Vzz_1e21_V_per_m2": 5.33, "asymmetry": 0.43, "isotope": "73Ge", "quadrupole_coupling_size_MHz": 25.3, "highest_NQR_line_MHz": 4.14}, "N1": {"Vzz_1e21_V_per_m2": -0.64, "asymmetry": 0.89, "Vzz_axis": "at 18° to its shortest bond (to La)", "isotope": "14N", "quadrupole_coupling_size_MHz": 0.315, "highest_NQR_line_MHz": 0.306}, "N2": {"Vzz_1e21_V_per_m2": -1.45, "asymmetry": 0.13, "Vzz_axis": "towards a neighbouring La", "isotope": "14N", "quadrupole_coupling_size_MHz": 0.716, "highest_NQR_line_MHz": 0.561}, "N3": {"Vzz_1e21_V_per_m2": 0.15, "asymmetry": 0.04, "Vzz_axis": "at 69° to its shortest bond (to La)", "isotope": "14N", "quadrupole_coupling_size_MHz": 0.075, "highest_NQR_line_MHz": 0.057}}}, "structure": {"cell": {"a": 3.821, "b": 12.557, "c": 22.869}, "sites": [["La", "4c", 0, 0.4892, 0.25], ["La", "8f", 0, 0.0846, 0.6021], ["La", "8f", 0, 0.1794, 0.1627], ["La", "8f", 0, 0.3632, 0.5313], ["Ge", "4c", 0, 0.8038, 0.25], ["N", "4a", 0, 0, 0], ["N", "8f", 0, 0.2768, 0.0716], ["N", "8f", 0, 0.4484, 0.6403]], "relaxed_in": "r²SCAN", "starting_structure": "a guess, made by putting other elements into another crystal's structure, and relaxing or resizing it with learned potentials"}, "ground_state": {"method": "r²SCAN", "program": "dft", "energy_above_hull_meV_per_atom": 8, "magnetic_order": "ferromagnetic", "kind_of_order_is_decided_in_this_method": false}, "notes_on_the_results": {"notes": ["By Löwdin's projections, N1's p orbital along the axis of Vzz holds 1.38 electrons, and the two across it 1.37 each on average; N2's p orbital along the axis of Vzz holds 1.38 electrons, and the two across it 1.37 each on average; N3's p orbital along the axis of Vzz holds 1.37 electrons, and the two across it 1.38 each on average. These counts move charge from anions to cations, so they compare only between sites with like neighbours, and to about 0.03 electron. In our tests an imbalance of under 0.2 electron followed the gradient poorly.", "At La1, La2, La3, La4 and Ge, a coarser mesh of k-points may change the gradient by up to a quarter, or by 0.04 × 10²¹ V/m² where it is small.", "Where the asymmetry is near 1, Vzz's sign and axis say little.", "The remaining notes are on the crystal's structure and ground state.", "The magnetic order is undecided, since a rougher run with opposed spins, which are slight within the atomic spheres, ended near or below parallel spins and wasn't followed up. DFT often gives a metal weak moments that the real one lacks, so this one's may not be real."]}, "run_times": {"this_property": ["r²SCAN single point with electric field gradients, 2 runs (26 atoms, spin-polarised): 71 s (96 k-points) and 88 s (216 k-points) on 16 vCPUs (AMD EPYC).", "r²SCAN single point (26 atoms, 216 k-points, spin-polarised): 2.3 min on 16 vCPUs (AMD EPYC).", "Together these used 80 vCPU-minutes."]}}